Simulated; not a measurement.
{"formula": "Zn2P2O7", "space_group": "C2/m", "property": "point defect", "of": {"defect": "interstitial O"}, "method": {"name": "r²SCAN supercell at one k-point, searched from several starting structures in PBEsol, corrected for its size, and set against HSE06's band edges", "program": "VASP 6.6.1, with our DFT code for the band edges and the permittivity, and pydefect 0.10.1 for the correction", "known_error": "This sort of defect wasn't checked systematically, but donors' levels deeper than 0.1 eV were 0.4 eV from measured ones on average, and anion vacancies' 0.6 eV; formation energies were 0.5 eV off for Schottky and Frenkel pairs, nearly all in halides, and a like calculation of neutral oxygen vacancies was 0.8 eV off."}, "notes": ["Charges from 0 to −2 were calculated, in a supercell of 88 atoms whose images lie 9.7 Å apart. There, at one k-point, VASP relaxed nine defect structures with PBEsol, and then, with r²SCAN, the best at each charge that the defect held. A relaxation stops, often at its first step in the second functional, once it is predicted to gain under 4 meV more in the first or 8 meV in the second, and that gain is counted. One that runs out of steps may have up to 50 meV left. The size correction (after Kumagai and Oba) uses a static permittivity of 8 to 27 by axis.", "The remaining notes are on the crystal's structure and ground state.", "A real form can lie above another if it is made at high pressure or temperature. DFT can also misrank two forms, as r²SCAN puts rutile above anatase, and hcp Co above bcc.", "The gap in r²SCAN is typically 20 to 30% too narrow, by our tests."], "caution": "Some of these results are doubtful; see the notes after them.", "structure": {"cell": {"a": 6.563, "b": 8.263, "c": 4.513, "beta": 104.86}, "sites": [["Zn", "4g", 0, 0.3094, 0], ["P", "4i", 0.2157, 0, 0.4071], ["O", "2c", 0, 0, 0.5], ["O", "4i", 0.382, 0, 0.7136], ["O", "8j", 0.2224, 0.153, 0.222]], "relaxed_in": "r²SCAN", "starting_structure": "a calculated one from the Materials Project"}, "values": {"host_band_gap_eV": 5.93, "stable_charges": [0, -1, -2], "further_charges_may_be_stable": true, "transition_levels": [{"charges": "0/-1", "above_valence_band_eV": 2.28, "below_conduction_band_eV": 3.66}, {"charges": "-1/-2", "above_valence_band_eV": 2.3, "below_conduction_band_eV": 3.64}], "formation_energy_with_fermi_level_at_valence_band_top_eV": {"0": 3.0, "-1": 5.28, "-2": 7.57}, "formation_energy_with_fermi_level_in_mid_gap_eV": 1.64, "growth_for_these_energies": {"favours_the_defect": "most", "chemical_potentials_from_elements_at_0_K_eV": {"O": -1.1}, "in_equilibrium_with": ["O₂ gas at 1000 K and 1 bar"]}, "opposite_growth": {"chemical_potentials_from_elements_at_0_K_eV": {"O": -3.2}, "in_equilibrium_with": ["solid Zn₃(PO₄)₂ from the Materials Project", "solid ZnP₂ from the Materials Project"], "adds_to_formation_energy_eV": 2.1}, "unpaired_electrons": {"0": 0, "-1": 1, "-2": 0}, "capture_of_a_carrier": {"charge_before": -1, "captures": "electron", "zero_phonon_line_eV": 3.64, "relaxation_energy_eV": 1.68, "mean_phonon_energy_meV": 76, "huang_rhys_factor": null, "classical_barrier_to_nonradiative_capture_eV": 0.57, "emission_peak_if_radiative_eV": 1.95, "emission_width_at_300_K_eV": 0.89}}, "ground_state": {"method": "r²SCAN", "program": "our DFT code", "energy_above_hull_meV_per_atom": 10, "magnetic_order": "none"}, "notes_on_the_results": {"notes": ["Aligned by the mean electrostatic potential, HSE06's valence-band top lies 0.95 eV below r²SCAN's, and its conduction-band bottom 0.44 eV above r²SCAN's, whose gap is 4.54 eV with the supercell's settings. Unless it is said below, a deep level stays put while those edges move, so its depth changes by that edge's shift.", "At a charge of −2, it has 1 P at 1.53 Å and 1 Zn at 1.99 Å, and one O atom has moved 1.2 Å away from it. At a charge of −1, with one unpaired electron and 73% of the atoms' spin on two O, it has 1 P at 1.55 Å, and one O atom has moved 1.1 Å away from it. At a charge of 0, it has 1 O at 1.48 Å and 1 P at 1.61 Å, and one O atom has moved 0.7 Å away from it.", "At a charge of −1 the defect can capture an electron from the conduction-band bottom, which frees 3.64 eV. The atoms then move, by 7.7 amu^½ Å in mass-weighted distance, and give 1.68 eV to phonons, so the emission peaks at 1.95 eV. Of that relaxation, 0.52 eV is the correction for the cell's size, mostly for the ions' polarisation beyond it. The motion and its forces are only those within the cell. By the forces that set off that motion, the phonons' mean energy is 76 meV, and so the Huang–Rhys factor is 22. That makes the band 0.84 eV wide at half its height in the cold, and 0.89 eV at 300 K. The two states' parabolas cross 0.57 eV up, which is the classical barrier to capture without light. Any error in HSE06's gap passes into these energies. Stiff modes rule the phonons' mean energy, and far softer ones the atoms' motion, so that Huang–Rhys factor can't be trusted. In our tests in GaN, this method's emission peaks were 0.15 to 0.9 eV too low.", "No run was made at a positive charge, since the search stops where PBEsol shows no level of the defect's own for more holes, so such a state isn't ruled out. Not every starting structure settled in the search for a distortion that traps a hole at a charge of −2, so a lower state at a charge of −1 may have been missed.", "These further numbers aren't settled. At a charge of −1 the search for a trapped hole found one that is bound by 2.61 eV, but without the hole that structure relaxes in PBEsol to 0.15 eV below the counted one at −2. The distortion that traps the hole costs 1.83 eV, so that its light would peak at 1.49 eV.", "O₂ is taken as no richer than at 1000 K and 1 bar, and all else is at 0 K. With the Fermi level less than 2.15 eV below the conduction-band bottom its energy is below zero, so it would form until it had pushed the Fermi level back.", "The charge −1 is stable by only 0.01 eV, which is within this method's error, so it may not be stable at all. Each charge's spin was chosen in PBEsol, at a k-point that splits degenerate levels, so a higher one may be the true one. Only a few of its possible places were calculated, so a lower one may have been missed. Only the nearest neighbours are listed, so longer bonds may be left out. HSE06 often makes so wide a gap too narrow, by a few tenths of an eV or, in the widest, by over 2 eV, so levels may lie further from one edge or both than is given, and one just inside the true gap may be missed. The edges' error also passes into the formation energies of charged states, and of those with a shallow or localised carrier.", "The remaining notes are on the crystal's structure and ground state.", "The crystal lies 10 meV per atom above another structure of this formula, one from the Materials Project in space group Pbcm."]}, "run_times": {"this_property": ["Our DFT code, r²SCAN single point (11 atoms, 80 k-points): 6 s on 4 vCPUs (Intel Xeon).", "Our DFT code, HSE06 single point with band energies (11 atoms, 48 k-points, bands at 1 k-point): 12 s on 16 vCPUs (Intel Xeon).", "Our DFT code, r²SCAN single point with band energies (11 atoms, 192 k-points, bands at 4 k-points): 8 s on 4 vCPUs (Intel Xeon).", "Our DFT code, r²SCAN DFPT Γ-point phonons, permittivity and Born charges with their ground state (11 atoms, 80 k-points): 1.7 min on 16 vCPUs (Intel Xeon).", "pydefect, finite-size charge corrections, 17 runs: 2 to 6 s each on 4 vCPUs (Intel Xeon), summing to 51 s.", "Its runs, timed or not, include those on the perfect crystal, and any on an element, but not those behind its hull of competing phases."]}}